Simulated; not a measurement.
{"material": "amorphous Al₅₇Si₂₅Mg₁₈ oxide", "nominal_atomic_percent": {"Al": 22.49, "Mg": 7.1, "O": 60.55, "Si": 9.86}, "how_its_cells_were_made": "The learned potential PET-MAD-S 1.6 cooled 6 melts of about 98 atoms (starting temperature 3500 to 4300 K) at 76 to 95 K/ps, with its pressure corrected to DFT's, to 45% of their starting temperature, and then to 300 K in a few ps. VASP, in r²SCAN+rVV10 without spin, then relaxed each glass's atoms and volume at 0 K. Springs kept the hot anions from pairing. So fast a quench leaves more disorder than a real glass has, and the composition may really crystallise or unmix.", "cell": "Number 5 of 6. One cell's values scatter about the glass's.", "atoms_in_the_cell": {"Al": 22, "Mg": 7, "O": 60, "Si": 10}, "structure": {"method": "A learned potential's quench, last relaxed in r²SCAN+rVV10 by our DFT code.", "cubic_cell_side_angstrom": 10.435, "positions_angstrom": {"Al": [[9.9, 5.18, 8.28], [7.34, 7.68, 1.81], [0.23, 4.36, 2.77], [5.53, 0.84, 6.12], [8.2, 7.74, 7.28], [8.36, 10.38, 2.21], [5.17, 8.05, 7.5], [3.34, 7.11, 5.01], [6.32, 6.47, 5.01], [8.67, 0.25, 7.29], [8.83, 8.24, 4.52], [4.73, 6.48, 10.12], [6.78, 1.91, 8.64], [4.44, 0.34, 8.58], [4.39, 3.76, 4.72], [2.98, 5.68, 2.0], [0.26, 1.56, 1.46], [0.29, 6.14, 5.62], [4.22, 3.54, 9.04], [2.29, 10.19, 5.45], [3.29, 3.01, 1.72], [5.88, 5.32, 2.43]], "Mg": [[2.62, 8.26, 10.19], [8.29, 2.63, 3.33], [6.82, 5.3, 8.35], [9.57, 9.13, 10.05], [1.62, 4.19, 10.14], [1.42, 8.21, 3.41], [9.99, 3.33, 5.94]], "O": [[4.89, 7.28, 5.87], [9.78, 1.4, 6.23], [5.12, 5.25, 4.16], [4.83, 2.04, 8.17], [8.46, 5.38, 9.44], [2.1, 1.31, 1.57], [0.68, 4.74, 6.86], [2.74, 4.36, 8.29], [0.94, 8.85, 9.35], [3.55, 10.37, 3.13], [5.83, 0.62, 4.35], [1.83, 4.28, 1.9], [4.08, 9.71, 0.82], [7.03, 0.89, 7.04], [5.97, 6.63, 1.01], [6.69, 7.31, 8.05], [4.25, 7.8, 8.99], [9.81, 3.4, 8.16], [6.74, 5.24, 6.22], [10.21, 2.68, 2.74], [0.11, 2.68, 0.06], [1.82, 9.0, 1.64], [7.79, 1.56, 1.66], [2.88, 0.05, 9.18], [5.6, 2.85, 5.64], [0.37, 5.73, 9.77], [2.21, 6.36, 6.19], [3.27, 3.06, 10.41], [8.75, 9.16, 8.18], [0.12, 4.77, 4.46], [3.0, 3.94, 5.69], [7.58, 7.65, 5.58], [8.5, 1.31, 8.97], [8.18, 3.33, 5.15], [6.76, 9.49, 1.4], [9.8, 0.06, 1.13], [6.77, 3.74, 2.29], [4.33, 4.56, 1.86], [5.3, 1.44, 1.49], [3.11, 6.49, 0.48], [8.44, 8.71, 2.9], [0.47, 0.95, 8.67], [10.39, 7.47, 4.51], [5.11, 5.05, 9.18], [9.49, 6.47, 7.07], [5.88, 0.24, 9.63], [0.92, 0.17, 4.37], [6.94, 6.58, 3.25], [9.16, 9.59, 5.67], [1.6, 9.87, 6.95], [6.47, 2.89, 10.13], [9.62, 5.25, 1.66], [8.82, 0.76, 3.76], [4.92, 9.82, 7.16], [3.64, 0.95, 5.47], [7.16, 3.4, 7.71], [8.77, 7.46, 0.56], [2.7, 6.58, 3.42], [2.71, 8.68, 4.81], [3.93, 2.55, 3.43]], "Si": [[6.96, 3.65, 6.13], [4.33, 1.03, 3.96], [6.58, 2.52, 1.22], [9.38, 5.96, 0.24], [9.9, 2.13, 9.12], [2.31, 4.82, 6.81], [2.79, 10.25, 1.74], [1.45, 10.12, 8.5], [9.87, 0.42, 4.93], [5.57, 10.39, 0.75]]}}, "density": {"method": "The volume that VASP's r²SCAN+rVV10 gave after the learned potential's quench.", "known_error": "It was 4% from the measured density (root mean square) in 45 oxide glasses and dense films.", "g_per_cm3": 2.93}, "thermal_conductivity": {"method": "Calculated by the harmonic theory of Allen and Feldman, in r²SCAN+rVV10 without spin, by our plane-wave PAW DFT code. That relaxed the cell's atoms again at its volume, to 0.003 eV/Å, and found its force constants by perturbation theory, at 500 eV and Γ. They were interpolated to 4×4×4 wavevectors, with the long-ranged forces of the Born charges. A mode's diffusivity sums its couplings to the others by the heat flux, and we gave that sum's delta function a Gaussian's standard deviation of 1.5 meV, which is four spacings of the lower half of the modes. The modes have Bose–Einstein statistics, and the structure is frozen at every temperature. Anharmonicity, the long free paths of sound waves, any electrons' heat and a film's interfaces are left out.", "known_error": "It usually reads low, and it failed its check on films. For about 55 bulk oxide glasses at room temperature, it gave a median 0.8 of the measured value, and 0.65 to 1.1 for eight in ten. About a quarter of those were measured as diffusivities, which we multiplied by our own heat capacities. For 19 oxide and nitride films the median was 0.8 too, but that range was 0.5 to 1.6, and it predicted the changes between one laboratory's films no better than assuming none. In–Zn and In–Ga–Zn oxides read 0.45 to 0.75, and no oxide of Hf or Zr could be checked. Other temperatures are nearly unchecked, and the cold values can be much lower still, as Si₃N₄'s was at 100 K.", "at_300_k_w_per_m_k": 1.31, "along_x_y_and_z_at_300_k_w_per_m_k": [1.28, 1.3, 1.36], "by_temperature_w_per_m_k": {"100 K": 0.546, "150 K": 0.838, "200 K": 1.05, "250 K": 1.2, "300 K": 1.31, "400 K": 1.45, "500 K": 1.53, "600 K": 1.58}}, "dielectric_response": {"method": "Perturbation theory in r²SCAN+rVV10 by our DFT code, on a shifted 2×2×2 mesh, with the ions' part from the harmonic modes at Γ. One soft mode can dominate that part in a cell.", "known_error": "These weren't themselves checked against measurements. In 356 oxide cells both constants were a median 2% above those of a method in VASP, whose static constant erred by about 25% against measured oxides. That one was 1.6 to 1.8 times too high for five of nine films with much La or Zr, and only 0.4 to 0.6 of the four highest measured constants, those of Nb₂O₅, SrTa₂O₆, LaLuO₃ and a bismuth borate.", "electronic_dielectric_constant": 2.66, "static_dielectric_constant": 7.0, "mean_born_charges_e": {"Al": 2.75, "Mg": 2.06, "O": -1.76, "Si": 3.07}}, "run_times": ["r²SCAN+rVV10 relaxation, perturbation theory with a field and Allen–Feldman sums in our DFT code (99 atoms): 422 s on 16 vCPUs (AMD EPYC)."]}